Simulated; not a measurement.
{"formula": "CaMgNp2O8", "space_group": "Cmmm", "property": "altermagnetism and spin splitting", "method": {"name": "r²SCAN+U (U = 1 eV on Np)", "program": "dft", "known_error": "Its classing of a given order agreed with a second analysis for all 137 antiferromagnets in our tests, so it is as sure as the calculated order and structure."}, "notes": ["The values leave out spin–orbit coupling.", "The remaining notes are on the crystal's structure and ground state.", "The moments on neptunium are the spins alone, without the orbital moment, which opposes the spin and is usually as large or larger. The real moments on neptunium, and their order, may be quite different, or they may vanish.", "With spin–orbit coupling a gap in r²SCAN+U is usually too narrow, so it needn't be nearer the real one than the gap without.", "r²SCAN+U can choose the wrong magnetic order, or give one to a crystal that really has none."], "structure": {"cell": {"a": 6.631, "b": 6.987, "c": 6.951}, "sites": [["Ca", "2a", 0, 0, 0], ["Mg", "2d", 0, 0, 0.5], ["Np", "4l", 0, 0.5, 0.2551], ["O", "4i", 0, 0.3221, 0], ["O", "4j", 0, 0.3103, 0.5], ["O", "8o", 0.2109, 0, 0.2672]], "relaxed_in": "r²SCAN+U (U = 1 eV on Np)", "starting_structure": "a calculated one from the Alexandria database"}, "values": {"is_altermagnet": false, "largest_spin_moment_within_a_sphere_μB": 0.95}, "ground_state": {"method": "r²SCAN+U", "program": "dft", "energy_above_hull_meV_per_atom": 27, "magnetic_order": "antiferromagnetic"}, "notes_on_the_results": {"notes": ["In the calculated order, spins are opposed in all of the Np–Np pairs at 3.40 Å and in all at 3.55 Å. The real crystal's pattern can be another.", "It isn't an altermagnet, since a translation takes one spin's atoms to the other's, which makes the two spins' bands the same at every k-point. None of the orders that were searched is one."]}}